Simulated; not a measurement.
{"formula": "NbCrIr6", "space_group": "P-6m2", "property": "relaxed structure and formation energy", "method": {"name": "r²SCAN", "program": "dft", "known_error": "On magnetic metals in our tests, it missed measured formation enthalpies by 0.08 eV per atom and volumes by 2% on average. Its competing phases and elements may have used any of our builds. Put on one zero, their energies agreed within 0.13 meV per atom in nine of ten, but about one magnetic run in fifty ended in another state."}, "notes": ["A learned potential took the relaxation's first steps, and DFT finished it. No distortion of lower symmetry was looked for, except any that an order of spins or orbitals brings, so the crystal may be unstable against one.", "The values with spin–orbit coupling rest on a further run, with no atom moved and the spins started along c. All the others leave it out.", "The hull is built from a list of measured and predicted phases of these elements, in the same method. Most of those were relaxed by a learned potential and then loosely by DFT, which in a few left the potential's cell as it was.", "In our tests the cohesive energies of 22 transition metals missed by 0.4 eV per atom on average, and a compound carries its elements' errors in proportion.", "The states at the Fermi level are averaged over about 0.1 eV.", "A label such as Ir1 counts that element's sites, in the structure's order.", "The formation energy is relative to bcc Nb, antiferromagnetic bcc Cr and fcc Ir.", "Our list of phases has no other structure of this formula, so none was compared.", "r²SCAN puts the magnetic metals Cr, Fe and Co too low in energy beside many of their compounds, so one that has been made can seem unstable, most of all where that element is among its competing phases. In our tests, the formation energies of CoSb, Co₂P, Zr₂Co, HfCo₂, FeGe, FeSi and Cr₃Si lay about 0.1 to 0.2 eV per atom above measured ones, but those of Pt's alloys with Cr or Fe (CrPt₃, FePt, FePt₃ and Fe₃Pt) lay about as far below.", "r²SCAN can give a metal moments that are too large, or that the real one lacks, and can choose the wrong order."], "structure": {"cell": {"a": 5.494, "c": 4.387}, "sites": [["Nb", "1a", 0, 0, 0], ["Cr", "1d", "1/3", "2/3", 0.5], ["Ir", "3j", 0.4971, 0.5029, 0], ["Ir", "3k", 0.8297, 0.1703, 0.5]], "relaxed_in": "r²SCAN", "before_relaxation": {"source": "a calculated one from the Open Quantum Materials Database", "space_group": "P-6m2", "cell": {"a": 5.518, "c": 4.398}, "sites": [["Nb", "1a", 0, 0, 0], ["Cr", "1d", "1/3", "2/3", 0.5], ["Ir", "3j", 0.4963, 0.5037, 0], ["Ir", "3k", 0.8297, 0.1703, 0.5]]}}, "values": {"formation_energy_eV_per_atom": -0.417, "energy_above_hull_meV_per_atom": 51, "cohesive_energy_eV_per_atom": 7.0, "band_gap_eV": 0.0, "states_at_fermi_level_per_eV_per_atom": 0.59, "unenhanced_sommerfeld_coefficient_mJ_per_K2_per_mol_of_atoms": 1.39, "density_g_per_cm3": 18.8, "volume_Å3_per_atom": 14.33, "magnetic_order": "antiferromagnetic", "kind_of_order_is_decided_in_this_method": true, "net_moment_μB_per_formula_unit": 0.0, "formation_energy_with_spin_orbit_eV_per_atom": -0.413, "band_gap_with_spin_orbit_eV": 0.0, "states_at_fermi_level_with_spin_orbit_per_eV_per_atom": 0.6, "dimensions_of_bonding": 3, "is_polar": false, "nearest_neighbours_Å": {"Cr–Ir": 2.69, "Ir–Ir": 2.69, "Nb–Ir": 2.73}, "neighbours": {"Nb": "12 Ir (6 at 2.73 and 6 at 2.75 Å) [anticuboctahedron]", "Cr": "12 Ir (6 at 2.69 and 6 at 2.75 Å) [anticuboctahedron]", "Ir1": "2 Cr at 2.69 Å, 8 Ir (2 at 2.70, 4 at 2.71 and 2 at 2.80 Å) and 2 Nb at 2.75 Å [anticuboctahedron]", "Ir2": "8 Ir (2 at 2.69, 4 at 2.71 and 2 at 2.81 Å), 2 Nb at 2.73 Å and 2 Cr at 2.75 Å [anticuboctahedron]"}, "shortest_distances_of_other_pairs_Å": {"Nb–Cr": 3.86}, "lowest_mixture_of_other_formulas": [{"formula": "CrIr3", "space_group": "Pm-3m", "share_of_atoms": 0.5, "formation_energy_eV_per_atom": -0.249, "structure_is_from": "the Materials Project"}, {"formula": "NbIr3", "space_group": "P6_3/mmc", "share_of_atoms": 0.5, "formation_energy_eV_per_atom": -0.687, "structure_is_by_analogy": true}], "energy_above_that_mixture_meV_per_atom": 51}, "notes_on_the_results": {"notes": ["The NbIr₃ in the mixture lies 9 meV per atom below a measured form, which is in space group Pm-3m (COD 1538111)."]}, "run_times": {"relaxation_and_ground_state": ["The learned potential PET-OMat, first guess at the structure, which DFT may not use (8 atoms): 10 s on 4 vCPUs (AMD EPYC).", "r²SCAN single point, 8 runs: from 10 s (8 atoms, 392 k-points, light settings) to 31 s (16 atoms, 196 k-points, spin-polarised, light settings) on 4 vCPUs (AMD EPYC), summing to 2.6 min.", "r²SCAN single point, 5 runs (16 atoms, spin-polarised): from 16 s (144 k-points, light settings) to 23 s (486 k-points) on 16 vCPUs (AMD EPYC), summing to 98 s.", "r²SCAN relaxation, 4 runs (spin-polarised): from 16 s (8 atoms, 441 k-points, 5 steps) to 52 s (16 atoms, 486 k-points, 4 steps) on 16 vCPUs (AMD EPYC), summing to 2.0 min.", "r²SCAN single point with band energies (16 atoms, 486 k-points, bands at 95 k-points, spin-polarised): 47 s on 16 vCPUs (AMD EPYC).", "r²SCAN single point with density of states (16 atoms, 108 k-points, 864-point k-mesh for the density of states, spin-polarised): 29 s on 16 vCPUs (AMD EPYC).", "r²SCAN+SOC single point with density of states (16 atoms, 108 k-points, 864-point k-mesh for the density of states): 55 s on 16 vCPUs (AMD EPYC).", "Together these used 1.7 vCPU-hours."]}}